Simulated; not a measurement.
{"material": "A free film of monoclinic (P2₁/c) HfO2 with (111) faces, 8 layers of cations thick, at its crystal's own lattice, with 4 × (O replaced by 2 F) on each face of the cell", "series": ["A free film of monoclinic (P2₁/c) HfO2 with (111) faces, 8 layers of cations thick, at its crystal's own lattice, with both faces ended alike. What changes is the ending.", "A free film of monoclinic (P2₁/c) HfO2 with (111) faces, at its crystal's own lattice, with 4 × (O replaced by 2 F) on each face of the cell. What changes is the thickness.", "A free film of HfO2 with faces that come from the fluorite cube's {111}, 8 layers of cations thick, at its crystal's own lattice, with 4 × (O replaced by 2 F) on each face of the cell. What changes is the phase and its face.", "A free film of a compound in the phase monoclinic (P2₁/c) with (111) faces, 8 layers of cations thick, at its crystal's own lattice, with 4 × (O replaced by 2 F) on each face of the cell. What changes is the compound."], "method": "Plane-wave PAW DFT in VASP 6.6.1, with static nuclei and a 600 eV cutoff, on a neutral periodic film of Hf32O56F16 with 14 Å of vacuum and a dipole correction. It was cut from the crystal's r²SCAN+rVV10 structure (indexed on a cell of 5.087, 5.183 and 5.249 Å at 90.0°, 99.3° and 90.0°), with a face of 7.262 × 7.377 Å at 114.9°. Energies are on a 1×2 k-mesh that is shifted off Γ. Levels are on a 2×2 one with Γ, which can miss a band's edge, and so are HSE06's energies, as differences from r²SCAN+rVV10's. One-shot HSE06 is HSE06's energy and levels on r²SCAN+rVV10's orbitals, without self-consistency. There is no vibrational energy, substrate or electrode. The learned potential PET-MAD, with an electrostatic term of ours, relaxed 699 arrangements of a face on 1 cut of the crystal, with the inside held, and then 48 whole films. It also relaxed 4 starts made from the forms that like films take at another thickness or strain, in a smaller cell or in a like compound. This film comes from such a start. With steps from PET-MAD, r²SCAN+rVV10 relaxed 5 structures, and this is the lowest that keeps the phase. The others ended +0.15, +0.49, +0.55 and +0.98 eV from it. No larger cell was searched, and no other phase unless this film or a like one fell into it. Every atom was free, with no symmetry. The other functionals' values are single points on that structure and on its crystal's. By our own marks, a film keeps its phase if at most a twentieth of its middle layers' bonds break, as few are new, and as vectors they lie within 0.42 Å of the crystal's on average. A bond that moves by over 1.2 Å counts as broken.", "known_errors": ["We have no measured energy for this sort of ending.", "The crystals' ionisation energies in HSE06, one-shot or self-consistent, against 9 from photoemission on oxides and GaN: 7% off on average (our mark is 10%), and 3 are too large in size; the changes between them are 71% off (mark 50%), and 24 of 27 go the right way. This missed our marks.", "A search with twice the effort, from another seed, found a lower form, by over 0.02 J/m², in 3 of 34 films with an ending or moved ions that keep their phase. The largest gain was 0.09 J/m², or 8% of their mean surface energy.", "The records give the forms so found, but a film with no such start may have missed as much.", "In PBEsol, Quantum ESPRESSO's energies for each area differ from VASP's by 1.1% on average, in 82 of our bare films.", "On average over the 348 of our bare HfO2 films that had both, one-shot HSE06 differs from self-consistent HSE06 by 0.3% in the energy for each area, +0.05 eV (+0.6%) in the ionisation energy and +0.13 eV (+2.5%) in the gap.", "Another code, our DFT code, with its own PAW files, puts the polar, antipolar and tetragonal crystals' r²SCAN+rVV10 energies over the monoclinic's within 2.1 meV per cation of VASP's, and within 3.5%."], "doubts": ["It was cut through a plane of cations, which left at least one face grooved or stepped, with its outer plane only partly filled. Its layers here are equal groups of cations in order of their heights as cut, and one may span two planes."], "thickness_at_the_crystal's_density_nm": 2.25, "r²SCAN+rVV10_phase": "Of the 149 bonds that its middle has as cut, it has broken 0, and it has made 0 new. As vectors they lie 0.04 Å from the crystal's. The coordination there is 6.7. So it keeps its phase.", "energies": {"about": "The film's energy over that of its crystal and the gases, for the area of its two faces, so it's their mean. The cell takes up 16 HF and gives off 8 H2O, as free molecules at 0 K.", "surface_energy_J_per_m2": {"r²SCAN+rVV10": -0.809, "r²SCAN": -1.001, "PBEsol": -0.78, "LDA": -0.837, "one-shot HSE06": -0.889}, "the_compound's_usual_phase": "monoclinic (P2₁/c)", "the_film's_energy_over_that_phase's_crystal_and_the_gases_meV_per_cation": {"r²SCAN+rVV10": -153.4, "r²SCAN": -189.7, "PBEsol": -147.9, "LDA": -158.6, "one-shot HSE06": -168.6}, "coverage": "8.23 × (O replaced by 2 F) per nm²", "energy_of_the_change_from_the_bare_film_eV": {"for": "each (O replaced by 2 F)", "r²SCAN+rVV10": -1.926, "r²SCAN": -1.885, "PBEsol": -1.654, "LDA": -1.882, "one-shot HSE06": -1.698, "methods_agree_on_the_sign": "yes"}}, "r²SCAN+rVV10_stress": {"about": "The film's stress beyond its crystal's, as the mean of its two faces. It's positive where a face would shrink, and x is along the cell's first axis.", "surface_stress_N_per_m": {"xx": 1.47, "yy": 1.41, "xy": -0.04}}, "levels_eV": {"the_top's_vacuum_over_the_bottom's": {"r²SCAN+rVV10": 0.8, "r²SCAN": 0.8, "PBEsol": 0.73, "LDA": 0.71}, "about_the_edges": "Against the vacuum beside each face. The film's own edges are its last filled and first empty levels, wherever in the film they lie. The crystal's edges are those of the bulk, placed by the mean potential at the middle layers' cations, so they leave out surface states and confinement.", "the_film's_own_edges": {"r²SCAN+rVV10": {"top": {"ionisation_energy": 9.5, "electron_affinity": 4.91}, "bottom": {"ionisation_energy": 8.71, "electron_affinity": 4.11}, "gap": 4.59}, "one-shot HSE06": {"top": {"ionisation_energy": 10.24, "electron_affinity": 4.44}, "bottom": {"ionisation_energy": 9.44, "electron_affinity": 3.65}, "gap": 5.8}}, "the_crystal's_edges": {"r²SCAN+rVV10": {"top": {"ionisation_energy": 9.53, "electron_affinity": 4.97}, "bottom": {"ionisation_energy": 8.73, "electron_affinity": 4.18}, "gap": 4.56}, "one-shot HSE06": {"top": {"ionisation_energy": 10.26, "electron_affinity": 4.51}, "bottom": {"ionisation_energy": 9.47, "electron_affinity": 3.71}, "gap": 5.75}}, "change_in_the_crystal's_ionisation_energy_from_the_bare_film_as_the_faces'_mean": {"r²SCAN+rVV10": 1.74, "one-shot HSE06": 1.73, "methods_agree_on_the_sign": "yes"}}, "r²SCAN+rVV10_structure": {"about": "Coordinations are Hoppe's effective ones, with their weighted bond lengths. An anion's charge is Bader's, with its hydrogens'. A face's anions are those down to 1.2 Å under its outer layer of cations.", "space_group_within_0.05_A": "P1", "its_cut_leaves_two_like_faces": false, "the_crystal": {"coordination": 6.8, "bond_A": 2.125, "bader_charge_e": 2.65, "anions": ["4 O on 3 cations at 2.08 Å, -1.30 e", "4 O on 4 cations at 2.19 Å, -1.35 e"]}, "layers_of_cations_from_the_top": {"coordination": [6.3, 6.5, 6.7, 6.7, 6.7, 6.7, 6.6, 6.5], "bond_A": [2.078, 2.113, 2.124, 2.125, 2.124, 2.125, 2.109, 2.098], "bader_charge_e": [2.72, 2.66, 2.65, 2.65, 2.65, 2.65, 2.67, 2.74]}, "each_face's_anions_and_any_foreign_ones_inside": {"top": ["3 F on 1 cation at 1.89 Å, -0.67 e", "4 F on 2 cations at 2.10 Å, -0.73 e", "1 F on 3 cations at 2.25 Å, -0.77 e", "2 O on 3 cations at 2.08 Å, -1.29 e"], "bottom": ["1 F on 1 cation at 1.89 Å, -0.67 e", "6 F on 2 cations at 2.12 Å, -0.74 e", "4 O on 3 cations at 2.11 Å, -1.30 e"], "inside": ["1 F on 3 cations at 2.27 Å, -0.79 e"]}, "cell_A": [[7.262, 0.0, 0.0], [-3.105, 6.691, 0.0], [0.0, 0.0, 40.3]], "fractional_positions": {"F": "0.3804 0.7522 0.8265; 0.4480 0.1669 0.8145; 0.7106 0.0235 0.7779; 0.1308 0.8893 0.7753; 0.6488 0.4963 0.7643; 0.3303 0.6610 0.7613; 0.2337 0.2741 0.7523; 0.9189 0.3766 0.7462; 0.2062 0.1525 0.2809; 0.4875 0.0527 0.2662; 0.6465 0.3222 0.2220; 0.4154 0.8864 0.2147; 0.9896 0.2842 0.2136; 0.7447 0.8647 0.2035; 0.9354 0.6357 0.1962; 0.2647 0.5628 0.1735", "Hf": "0.4146 0.9339 0.7915; 0.1648 0.0129 0.7262; 0.7306 0.0838 0.7254; 0.7629 0.5725 0.7212; 0.2083 0.4949 0.7204; 0.5368 0.6789 0.6566; 0.0963 0.7492 0.6549; 0.5685 0.1532 0.6524; 0.1296 0.2229 0.6493; 0.8975 0.3353 0.5873; 0.4622 0.4086 0.5853; 0.9284 0.8075 0.5814; 0.4927 0.8820 0.5797; 0.2611 0.9936 0.5175; 0.8251 0.0663 0.5154; 0.2905 0.4650 0.5119; 0.8552 0.5379 0.5097; 0.6225 0.6490 0.4479; 0.1877 0.7244 0.4459; 0.6542 0.1236 0.4419; 0.2184 0.1965 0.4399; 0.9867 0.3088 0.3776; 0.5487 0.3800 0.3745; 0.0136 0.7794 0.3727; 0.5821 0.8517 0.3709; 0.3447 0.9575 0.3103; 0.9060 0.0387 0.3067; 0.9529 0.5122 0.3000; 0.3934 0.4554 0.2993; 0.7374 0.6276 0.2355; 0.7196 0.0830 0.2341; 0.2007 0.5945 0.2181", "O": "0.4459 0.0348 0.7402; 0.8536 0.8767 0.7309; 0.0894 0.7045 0.7111; 0.4866 0.5476 0.7052; 0.0446 0.2075 0.7002; 0.7037 0.3081 0.6948; 0.6026 0.9354 0.6833; 0.2615 0.0411 0.6766; 0.8122 0.6929 0.6695; 0.2125 0.5355 0.6662; 0.4522 0.3670 0.6407; 0.8508 0.2040 0.6359; 0.4019 0.8595 0.6302; 0.0621 0.9660 0.6232; 0.9692 0.5943 0.6128; 0.6284 0.7018 0.6063; 0.1775 0.3567 0.6012; 0.5756 0.1928 0.5967; 0.8162 0.0255 0.5705; 0.2138 0.8607 0.5657; 0.7615 0.5137 0.5602; 0.4246 0.6239 0.5535; 0.3276 0.2508 0.5436; 0.9914 0.3600 0.5367; 0.5408 0.0161 0.5314; 0.9372 0.8485 0.5266; 0.1787 0.6831 0.5007; 0.5752 0.5159 0.4960; 0.1249 0.1715 0.4905; 0.7879 0.2806 0.4837; 0.6918 0.9079 0.4738; 0.3545 0.0176 0.4670; 0.9017 0.6694 0.4615; 0.2997 0.5062 0.4568; 0.5403 0.3392 0.4306; 0.9393 0.1775 0.4261; 0.4881 0.8294 0.4210; 0.1440 0.9362 0.4147; 0.0563 0.5665 0.4039; 0.7137 0.6710 0.3970; 0.2660 0.3272 0.3910; 0.6631 0.1648 0.3867; 0.9026 0.9972 0.3619; 0.3049 0.8460 0.3586; 0.8540 0.4890 0.3506; 0.5180 0.5987 0.3431; 0.4219 0.2322 0.3315; 0.0778 0.3253 0.3269; 0.6270 0.9819 0.3230; 0.0261 0.8283 0.3174; 0.2712 0.6604 0.2970; 0.6764 0.5077 0.2842; 0.8733 0.2492 0.2744; 0.7820 0.8869 0.2629; 0.0109 0.6417 0.2531; 0.4108 0.5351 0.2434"}}, "notes_on_the_results": {"doubts": ["It lies on another cut of the crystal than the one that breaks the fewest bonds, on which it ended higher or left its phase. Like films may lie on either cut, and a difference between them can be mainly due to that.", "The bare film that its change counts from lies on another cut of the crystal, so that change includes rearranging the film from one cut to the other."]}, "run_times": ["a crystal's r²SCAN+rVV10 relaxation in VASP, with steps from PET-MAD (12 atoms): 473 s on 16 vCPUs (AMD EPYC).", "a search of the faces with the learned potential PET-MAD, 5 runs (96 to 104 atoms): 242 to 409 s each on 16 vCPUs (AMD EPYC, Intel Xeon).", "a film's r²SCAN+rVV10 relaxation in VASP, with steps from PET-MAD, 6 runs (96 to 104 atoms): 995 to 2,060 s each on 32 vCPUs (AMD EPYC, Intel Xeon).", "relaxations with the learned potential PET-MAD, 4 runs (96 to 104 atoms): 37 to 54 s each on 8 vCPUs (AMD EPYC, Intel Xeon).", "a film's single points in VASP, in r²SCAN+rVV10, r²SCAN, PBEsol and the LDA, with Bader's charges by critic2, 2 runs (96 to 104 atoms): 1,385 to 2,010 s each on 32 vCPUs (AMD EPYC, Intel Xeon).", "a film's one-shot HSE06 single point in VASP, after one in r²SCAN+rVV10, 2 runs (96 to 104 atoms): 2,455 to 2,812 s each on 32 vCPUs (AMD EPYC, Intel Xeon).", "a crystal's single points in VASP, in r²SCAN+rVV10, r²SCAN, PBEsol and the LDA, with Bader's charges by critic2 (12 atoms): 330 s on 8 vCPUs (AMD EPYC).", "a crystal's one-shot HSE06 single point in VASP, after one in r²SCAN+rVV10, 2 runs (12 atoms): 135 to 345 s each on 8 vCPUs (AMD EPYC).", "a crystal's single points in VASP, in r²SCAN+rVV10, r²SCAN, PBEsol and the LDA, with Bader's charges by critic2 (12 atoms): 176 s on 16 vCPUs (AMD EPYC).", "a molecule's r²SCAN+rVV10 relaxation in VASP, and its single points in the other functionals, 2 runs (2 to 3 atoms): 457 to 496 s each on 16 vCPUs (AMD EPYC)."]}